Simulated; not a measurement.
{"formula": "Pr2Zn3Ge6", "space_group": "Cmcm", "property": "orbital make-up of the electronic states", "method": {"name": "r²SCAN, with Löwdin's projections of the states", "program": "our DFT code", "known_error": "In our tests on 61 crystals, our DFT code and VASP agreed within 0.05 eV on a centre and 1 point on a share nine times in ten, but another choice of orbitals often changes a share by 10 to 60% of itself, and typically moves a centre by 0.1 eV, or by 0.3 for an early metal's d and 0.7 for a metal's p."}, "notes": ["Our DFT code projects the states on free atoms' orbitals, made orthogonal by Löwdin's method, and our own script averages over energy, so counts and shares are approximate.", "A shell's centre is the mean energy of the middle 80% of its filled states, over all its element's atoms, and its marks are the means around their 10% and 90% points. Its count includes its share of the bonds, so a formally empty shell has one too.", "In our tests against measurement (in arXiv:1505.05245 and arXiv:2007.11150), r²SCAN put the d states of Zn and Cd 1.6 to 3.2 eV too high.", "Energies are from the Fermi level, and states are counted down to −17 eV. A shell may have gaps between its marks, so its centre is a mean and needn't be a level. Weight in a distant band can pull a mark far out, and the centre too.", "Densities of states are of both spins, and are converged to about 5%, except beside narrow peaks and in dips. Those at the Fermi level are averaged over about 0.1 eV, so beside a steep edge they take in its tail.", "The rest of the states lies in shells that aren't named, such as most elements' outer s, or in no orbital, as between the atoms. Most metals' empty p shells aren't projected on, so their neighbours' counts and shares take in part of that weight.", "The d shell of Pr is wide enough to take in part of the neighbours' states, so its weight in the filled states and at the Fermi level can be too high.", "The remaining notes are on the crystal's structure and ground state.", "Pr is calculated as trivalent, with its 4f electrons held in the core, so their moment and levels are left out. Its PAW file is pslibrary's, regenerated with an added f projector that was set by agreement with VASP."], "structure": {"cell": {"a": 5.947, "b": 24.831, "c": 5.941}, "sites": [["Pr", "4c", 0, 0.1065, 0.25], ["Pr", "4c", 0, 0.3937, 0.25], ["Zn", "4c", 0, 0.6605, 0.25], ["Zn", "8e", 0.2383, 0, 0], ["Ge", "4c", 0, 0.5584, 0.25], ["Ge", "4c", 0, 0.9339, 0.25], ["Ge", "16h", 0.2143, 0.2017, 0.5355]], "relaxed_in": "r²SCAN", "starting_structure": "a measured one from the Crystallography Open Database"}, "values": {"filled_shells": {"Pr 5d": {"electrons_per_atom": 2.4, "centre_eV": -3.06, "lower_mark_eV": -8.4, "upper_mark_eV": -0.8}, "Zn 3d": {"electrons_per_atom": 9.9, "centre_eV": -7.99, "lower_mark_eV": -8.3, "upper_mark_eV": -7.7}, "Ge 4s": {"electrons_per_atom": 1.4, "centre_eV": -8.88, "lower_mark_eV": -11.6, "upper_mark_eV": -4.2}, "Ge 4p": {"electrons_per_atom": 3.0, "centre_eV": -3.34, "lower_mark_eV": -7.9, "upper_mark_eV": -1.1}}, "states_at_the_fermi_level_per_eV_per_atom": 0.2, "mean_states_per_eV_per_atom_in_ranges_from_the_fermi_level": {"−1.5 to 0 eV": 0.26, "−0.3 to 0 eV": 0.19, "0 to 0.3 eV": 0.2, "0 to 1.5 eV": 0.34}, "shares_at_the_fermi_level_percent": {"Ge 4p": 49, "Pr 5d": 34, "Ge 4s": 8, "Zn 3d": 1, "the rest": 8}, "states_at_the_fermi_level_per_eV_per_atom_of_its_element": {"Pr 5d": 0.38, "Zn 3d": 0.009, "Ge 4s": 0.028, "Ge 4p": 0.18}}, "ground_state": {"method": "r²SCAN", "program": "our DFT code", "energy_above_hull_meV_per_atom": 4, "magnetic_order_without_4f_moments": "none"}, "notes_on_the_results": {"notes": ["Within 1.5 eV of the Fermi level the density of states, per eV and atom and averaged over about 0.1 eV, is highest (0.63) at +1.25 eV. Within 1.5 eV of the Fermi level it is lowest (0.16) at +0.70 eV."]}, "run_times": {"this_property": ["Our DFT code, r²SCAN single point with density of states (22 atoms, 6×6×6 k-mesh, 1,584-point k-mesh for the density of states): 1.9 min on 16 vCPUs (AMD EPYC)."]}}